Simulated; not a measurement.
{"formula": "Y3Co8Ni", "space_group": "R-3m", "property": "magnetic ground state among collinear orders", "method": {"name": "r²SCAN", "program": "dft", "known_error": "On metals of V to Ni other than oxides and halides in our tests, it told rightly whether a magnet has a net moment or is an antiferromagnet in 82 of 96, made strong magnets' net moments 14% too large on average, and gave moments to 13 of 22 that have no magnetic order. Its competing phases and elements may have used any of our builds. Put on one zero, their energies agreed within 0.13 meV per atom in nine of ten, but about one magnetic run in fifty ended in another state."}, "notes": ["The moments are spins alone, and a site's is that within a sphere whose radius is about 0.4 of its atom's shortest bond.", "A label such as Y1 counts that element's sites, in the structure's order.", "Moments that are too large can reverse the polarisation's sign, as they do in iron.", "r²SCAN puts the magnetic metals Cr, Fe and Co too low in energy beside many of their compounds, so one that has been made can seem unstable, most of all where that element is among its competing phases.", "In our tests r²SCAN made most magnetic metals' net moments too large, a few by over half. A weak moment can be several times too large, and even a large one may not be real."], "caution": "Some of these results are doubtful; see the notes after them.", "structure": {"cell": {"a": 5.005, "c": 24.398}, "sites": [["Y", "3a", 0, 0, 0], ["Y", "6c", 0, 0, 0.1407], ["Co", "6c", 0, 0, 0.3258], ["Co", "18h", 0.1587, 0.8413, 0.4127], ["Ni", "3b", 0, 0, 0.5]], "relaxed_in": "r²SCAN", "starting_structure": "a calculated one from the Open Quantum Materials Database"}, "values": {"magnetic_order": "ferromagnetic", "kind_of_order_is_decided_in_this_method": false, "net_moment_μB_per_formula_unit": 11.21, "magnetisation_T": 0.74, "site_moments_μB": {"Y1": -0.25, "Y2": -0.29, "Co1": 1.86, "Co2": 1.69, "Ni": 0.4}, "spin_polarisation_at_fermi_level_percent": -49, "list_of_orders": [{"order": "parallel spins", "energy_meV_per_magnetic_atom": 0}, {"order": "spins opposed in none of the Co1–Co2 pairs at 2.32 Å, none at 2.53 Å and all of the Co2–Co2 pairs at 4.48 Å", "energy_meV_per_magnetic_atom": 1.6}, {"order": "spins opposed in none of the Co1–Co2 pairs at 2.32 Å, all at 2.53 Å and none of the Co2–Co2 pairs at 4.48 Å", "energy_meV_per_magnetic_atom": 70}, {"order": "spins opposed in all of the Co1–Co2 pairs at 2.32 Å, none at 2.53 Å and all of the Co2–Co2 pairs at 4.48 Å", "energy_meV_per_magnetic_atom": 151}]}, "ground_state": {"method": "r²SCAN", "program": "dft", "energy_above_hull_meV_per_atom": 51}, "notes_on_the_results": {"notes": ["By their coarse meshes of k-points, the list's energies can be several meV off.", "The polarisation is averaged over about 0.1 eV, and is negative since it favours the minority spin.", "The magnetic order is undecided, since the lowest states are too close to rank with confidence. One of them has opposed spins and no net moment, and the values are for another. The opposed moments on Y are too small to count in the order's name, and over 0.5 μB they would make it ferrimagnetic.", "This is the lowest state found from 33 collinear starts. The list's distances and energies, per Co, are from rougher runs with fewer k-points, on the structure relaxed from parallel spins. With the two compared states relaxed and with the full k-points, the best other state lies within 0.1 meV per Co of it. The list leaves out further states, from +72 up."]}}